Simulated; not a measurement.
{"formula": "NaCa2PbCl8", "space_group": "P2/m", "property": "band gap", "method": {"name": "HSE06, without phonons or spin–orbit coupling, but for the values that name the coupling", "program": "dft", "known_error": "We have no test on such magnets, and in our tests on 44 magnetic insulators of 3d metals HSE06 missed the measured gap by 0.7 eV on average."}, "notes": ["Whether the gap is direct is judged in the zone of the magnetic cell, which is twice as large as the crystal's primitive cell and folds its bands.", "That is with the moments along c, and is only an estimate, since a magnet's band edges may be other states in the two methods.", "The remaining notes are on the crystal's structure and ground state.", "r²SCAN+rVV10 can choose the wrong magnetic order, or give one to a crystal that really has none."], "caution": "The crystal's structure or ground state is in some doubt; see the notes after the results.", "structure": {"cell": {"a": 6.154, "b": 8.235, "c": 6.484, "beta": 90.14}, "sites": [["Na", "1a", 0, 0, 0], ["Ca", "2l", 0.5, 0.2417, 0.5], ["Pb", "1b", 0, 0.5, 0], ["Cl", "2m", 0.2642, 0, 0.3386], ["Cl", "2n", 0.2568, 0.5, 0.3506], ["Cl", "4o", 0.2444, 0.2574, 0.8462]], "relaxed_in": "r²SCAN+rVV10", "starting_structure": "a calculated one from the Alexandria database"}, "values": {"band_gap_eV": 0.83, "gap_type": "indirect", "least_direct_gap_eV": 0.89, "band_gap_with_spin_orbit_eV": 0.84, "sizes_of_the_largest_moments_within_atomic_spheres_μB": {"Pb": 0.19, "Cl": 0.12}}, "ground_state": {"method": "r²SCAN+rVV10", "program": "dft", "energy_above_hull_meV_per_atom": 68, "band_gap_eV": 0.28, "band_gap_with_spin_orbit_eV": 0.29, "magnetic_order": "antiferromagnetic"}, "notes_on_the_results": {"notes": ["The gap with spin–orbit coupling is HSE06's, plus the 0.01 eV that the coupling adds to the gap in r²SCAN+rVV10 on this structure.", "The coupling changes the ground state's gap by at most a third, and on average narrows its direct gaps by under a third of the least one, so the bands are taken not to be inverted by it.", "The remaining notes are on the crystal's structure and ground state.", "By the formula's charges, its Pb has a partly filled s shell, so in the real crystal those ions may split into two valences, and have no moments. In our tests the lowest forms of BaBiO₃, SrBiO₃ and BiO₂ had two Bi sites and no moments."]}, "run_times": {"this_property": ["HSE06 single point with band energies, 2 runs (24 atoms, 12 k-points, spin-polarised): 72 s (bands at 7 k-points) and 77 s (bands at 9 k-points) on 32 vCPUs (Intel Xeon)."]}}